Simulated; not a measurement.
{"formula": "Pd2Pt3Ag", "space_group": "P-3m1", "property": "orbital make-up of the electronic states", "method": {"name": "r²SCAN, with Löwdin's projections of the states", "program": "our DFT code", "known_error": "In our tests on 61 crystals, our DFT code and VASP agreed within 0.05 eV on a centre and 1 point on a share nine times in ten, but another choice of orbitals often changes a share by 10 to 60% of itself, and typically moves a centre by 0.1 eV, or by 0.3 for an early metal's d and 0.7 for a metal's p."}, "notes": ["Our DFT code projects the states on free atoms' orbitals, made orthogonal by Löwdin's method, and our own script averages over energy, so counts and shares are approximate.", "A shell's centre is the mean energy of the middle 80% of its filled states, over all its element's atoms, and its marks are the means around their 10% and 90% points. Its count includes its share of the bonds, so a formally empty shell has one too.", "Energies are from the Fermi level, and states are counted down to −12 eV. A shell may have gaps between its marks, so its centre is a mean and needn't be a level. Weight in a distant band can pull a mark far out, and the centre too.", "Densities of states are of both spins, and are converged to about 5%, except beside narrow peaks and in dips. Those at the Fermi level are averaged over about 0.1 eV, so beside a steep edge they take in its tail.", "The rest of the states lies in shells that aren't named, such as most elements' outer s, or in no orbital, as between the atoms. Most metals' empty p shells aren't projected on, so their neighbours' counts and shares take in part of that weight.", "These states are calculated without spin–orbit coupling, which would split Pt 5d."], "caution": "The crystal's structure or ground state is in some doubt; see the notes after the results.", "values": {"filled_shells": {"Pd 4d": {"electrons_per_atom": 9.2, "centre_eV": -2.62, "lower_mark_eV": -5.0, "upper_mark_eV": -0.5}, "Pt 5d": {"electrons_per_atom": 9.0, "centre_eV": -3.09, "lower_mark_eV": -5.6, "upper_mark_eV": -0.6}, "Ag 4d": {"electrons_per_atom": 9.8, "centre_eV": -4.49, "lower_mark_eV": -6.1, "upper_mark_eV": -2.5}}, "states_at_the_fermi_level_per_eV_per_atom": 1.3, "mean_states_per_eV_per_atom_in_ranges_from_the_fermi_level": {"−1.5 to 0 eV": 1.41, "−0.3 to 0 eV": 1.38, "0 to 0.3 eV": 0.92, "0 to 1.5 eV": 0.45}, "shares_at_the_fermi_level_percent": {"Pt 5d": 49, "Pd 4d": 43, "Ag 4d": 1, "the rest": 6}, "states_at_the_fermi_level_per_eV_per_atom_of_its_element": {"Pd 4d": 1.69, "Pt 5d": 1.28, "Ag 4d": 0.1}}, "structure": {"cell": {"a": 2.767, "c": 13.944}, "sites": [["Pd", "2d", "1/3", "2/3", 0.1634], ["Pt", "1a", 0, 0, 0], ["Pt", "2d", "1/3", "2/3", 0.6715], ["Ag", "1b", 0, 0, 0.5]], "relaxed_in": "r²SCAN", "starting_structure": "a calculated one from the Open Quantum Materials Database"}, "ground_state": {"method": "r²SCAN", "program": "our DFT code", "energy_above_hull_meV_per_atom": 11, "magnetic_order": "ferromagnetic", "kind_of_order_is_decided_in_this_method": false}, "notes_on_the_results": {"notes": ["Within 1.5 eV of the Fermi level the density of states, per eV and atom and averaged over about 0.1 eV, is highest (1.63) at −0.40 eV. Within 1.5 eV of the Fermi level it is lowest (0.26) at the upper end of that range.", "The remaining notes are on the crystal's structure and ground state.", "The magnetic order is undecided, since the lowest states are too close to rank with confidence. DFT often gives a metal weak moments that the real one lacks, so this one's may not be real.", "The moments vanish in a run with spin–orbit coupling, so the magnetic order that is given may exist only without it."]}, "run_times": {"this_property": ["Our DFT code, r²SCAN single point with density of states (6 atoms, 675 k-points, 3,645-point k-mesh for the density of states, spin-polarised): 27 s on 16 vCPUs (AMD EPYC)."]}}